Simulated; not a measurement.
{"formula": "Mg2Zr", "space_group": "I4/mmm", "property": "orbital make-up of the electronic states", "method": {"name": "r²SCAN, with Löwdin's projections of the states", "program": "our DFT code", "known_error": "In our tests on 61 crystals, our DFT code and VASP agreed within 0.05 eV on a centre and 1 point on a share nine times in ten, but another choice of orbitals often changes a share by 10 to 60% of itself, and typically moves a centre by 0.1 eV, or by 0.3 for an early metal's d and 0.7 for a metal's p."}, "notes": ["Our DFT code projects the states on free atoms' orbitals, made orthogonal by Löwdin's method, and our own script averages over energy, so counts and shares are approximate.", "A shell's centre is the mean energy of the middle 80% of its filled states, over all its element's atoms, and its marks are the means around their 10% and 90% points. Its count includes its share of the bonds, so a formally empty shell has one too.", "Energies are from the Fermi level, and states are counted down to −17 eV. A shell may have gaps between its marks, so its centre is a mean and needn't be a level. Weight in a distant band can pull a mark far out, and the centre too.", "Densities of states are of both spins, and are converged to about 5%, except beside narrow peaks and in dips. Those at the Fermi level are averaged over about 0.1 eV, so beside a steep edge they take in its tail.", "The rest of the states lies in shells that aren't named, such as most elements' outer s, or in no orbital, as between the atoms. Most metals' empty p shells aren't projected on, so their neighbours' counts and shares take in part of that weight.", "The remaining notes are on the crystal's structure and ground state.", "r²SCAN can give a metal moments that are too large, or that the real one lacks, and can choose the wrong order."], "caution": "The crystal's structure or ground state is in some doubt; see the notes after the results.", "structure": {"cell": {"a": 3.187, "c": 13.158}, "sites": [["Mg", "4e", 0, 0, 0.3319], ["Zr", "2a", 0, 0, 0]], "relaxed_in": "r²SCAN", "starting_structure": "a calculated one from the Alexandria database"}, "values": {"filled_shells": {"Zr 4d": {"electrons_per_atom": 3.5, "centre_eV": -1.27, "lower_mark_eV": -2.7, "upper_mark_eV": -0.4}}, "states_at_the_fermi_level_per_eV_per_atom": 0.35, "mean_states_per_eV_per_atom_in_ranges_from_the_fermi_level": {"−1.5 to 0 eV": 0.78, "−0.3 to 0 eV": 0.42, "0 to 0.3 eV": 0.41, "0 to 1.5 eV": 0.56}, "shares_at_the_fermi_level_percent": {"Zr 4d": 68, "the rest": 32}, "states_at_the_fermi_level_per_eV_per_atom_of_its_element": {"Zr 4d": 0.71}}, "ground_state": {"method": "r²SCAN", "program": "our DFT code", "energy_above_hull_meV_per_atom": 12, "magnetic_order": "antiferromagnetic"}, "notes_on_the_results": {"notes": ["Within 1.5 eV of the Fermi level the density of states, per eV and atom and averaged over about 0.1 eV, is highest (1.18) at −0.80 eV. It stays above half of that from −1.38 to −0.33 eV. Within 1.5 eV of the Fermi level it is lowest (0.35) at the Fermi level.", "The remaining notes are on the crystal's structure and ground state.", "In its magnetic order, a distortion strains the crystal by up to 0.5% and shifts atoms by up to 0.03 Å, which is averaged out in the structure that is given."]}, "run_times": {"this_property": ["Our DFT code, r²SCAN single point with density of states (12 atoms, 11×11×11 k-mesh, 21×21×21 k-mesh for the density of states, spin-polarised): 5.5 min on 16 vCPUs (AMD EPYC)."]}}